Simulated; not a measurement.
{"formula": "Mg6Rh2Pt", "space_group": "P-3m1", "property": "relaxed structure and formation energy", "method": {"name": "r²SCAN", "program": "our DFT code", "known_error": "On alloys and other crystals with few anions or none in our tests, it missed measured formation enthalpies by 0.05 eV per atom and volumes by 1.5% on average. Its competing phases and elements may have used any of our builds. Put on one zero, their energies agreed within 0.13 meV per atom in nine of ten, but about one magnetic run in fifty ended in another state."}, "notes": ["A learned potential took the relaxation's first steps, and DFT finished it. No distortion of lower symmetry was looked for, except any that an order of spins or orbitals brings, so the crystal may be unstable against one.", "The values with spin–orbit coupling rest on a further run, with no atom moved. All the others leave it out. In our tests on six compounds, our DFT code and VASP differed by 0.01 eV per atom on average in the coupling's effect on the formation energy.", "The hull is built from a list of measured and predicted phases of these elements, in the same method. Most of those were relaxed by a learned potential and then loosely by DFT, which in a few left the potential's cell as it was.", "In our tests the cohesive energies of 22 transition metals missed by 0.4 eV per atom on average, and a compound carries its elements' errors in proportion.", "The states at the Fermi level are averaged over about 0.1 eV.", "A label such as Mg1 counts that element's sites, in the structure's order.", "The formation energy is relative to hcp Mg, fcc Rh and fcc Pt.", "Our list of phases has no other structure of this formula, so none was compared."], "structure": {"cell": {"a": 4.511, "c": 8.504}, "sites": [["Mg", "2c", 0, 0, 0.3003], ["Mg", "2d", "1/3", "2/3", 0.0926], ["Mg", "2d", "1/3", "2/3", 0.4367], ["Rh", "2d", "1/3", "2/3", 0.7614], ["Pt", "1a", 0, 0, 0]], "relaxed_in": "r²SCAN", "before_relaxation": {"source": "a calculated one from the Alexandria database", "space_group": "P-3m1", "cell": {"a": 4.541, "c": 8.602}, "sites": [["Mg", "2c", 0, 0, 0.3003], ["Mg", "2d", "1/3", "2/3", 0.0922], ["Mg", "2d", "1/3", "2/3", 0.437], ["Rh", "2d", "1/3", "2/3", 0.7594], ["Pt", "1a", 0, 0, 0]]}}, "values": {"formation_energy_eV_per_atom": -0.48, "energy_above_hull_meV_per_atom": 52, "cohesive_energy_eV_per_atom": 3.46, "band_gap_eV": 0.0, "states_at_fermi_level_per_eV_per_atom": 0.23, "unenhanced_sommerfeld_coefficient_mJ_per_K2_per_mol_of_atoms": 0.54, "density_g_per_cm3": 6.06, "volume_Å3_per_atom": 16.65, "magnetic_order": "none", "formation_energy_with_spin_orbit_eV_per_atom": -0.469, "band_gap_with_spin_orbit_eV": 0.0, "states_at_fermi_level_with_spin_orbit_per_eV_per_atom": 0.23, "dimensions_of_bonding": 3, "is_polar": false, "nearest_neighbours_Å": {"Mg–Pt": 2.55, "Mg–Rh": 2.66}, "neighbours": {"Mg1": "1 Pt at 2.55 Å, 3 Rh at 2.66 Å and 6 Mg (3 at 2.85 and 3 at 3.15 Å)", "Mg2": "3 Pt at 2.72 Å, 4 Rh (1 at 2.82 and 3 at 2.89 Å) and 7 Mg (1 at 2.93, 3 at 3.04 and 3 at 3.15 Å)", "Mg3": "4 Rh (1 at 2.76 and 3 at 3.10 Å) and 7 Mg (3 at 2.82, 3 at 2.85 and 1 at 2.93 Å)", "Rh": "11 Mg at 2.66 to 3.10 Å", "Pt": "8 Mg (2 at 2.55 and 6 at 2.72 Å) [cube]"}, "shortest_distances_of_other_pairs_Å": {"Rh–Pt": 3.3}, "lowest_mixture_of_other_formulas": [{"formula": "Mg2Rh", "space_group": "I4/mmm", "share_of_atoms": 0.667, "formation_energy_eV_per_atom": -0.429, "structure_is_from": "the Materials Project"}, {"formula": "Mg2Pt", "space_group": "I4/mcm", "share_of_atoms": 0.333, "formation_energy_eV_per_atom": -0.739, "structure_is_from": "the Materials Project"}], "energy_above_that_mixture_meV_per_atom": 52}, "notes_on_the_results": {"notes": ["No lower state came from starting with parallel or opposed spins."]}, "run_times": {"relaxation_and_ground_state": ["The learned potential PET-MAD, first guess at the structure, which DFT may not use (9 atoms): 11 s on 4 vCPUs (AMD EPYC).", "Our DFT code, r²SCAN single point, 8 runs (9 atoms): from 12 s (75 k-points, spin-polarised) to 26 s (243 k-points, spin-polarised, light settings) on 4 vCPUs (Intel Xeon), summing to 2.3 min.", "Our DFT code, r²SCAN single point, 4 runs (18 atoms, 128 k-points, spin-polarised, light settings): 7 to 47 s each on 16 vCPUs, summing to 80 s.", "Our DFT code, r²SCAN relaxation (9 atoms, 320 k-points, 5 steps): 12 s on 16 vCPUs (Intel Xeon).", "Our DFT code, r²SCAN single point with band energies (9 atoms, 375 k-points, bands at 208 k-points): 10 s on 16 vCPUs (Intel Xeon).", "Our DFT code, r²SCAN single point with density of states (9 atoms, 196 k-points, 1,568-point k-mesh for the density of states): 4 s on 16 vCPUs (AMD EPYC).", "Our DFT code, r²SCAN+SOC single point with density of states (9 atoms, 196 k-points, 1,568-point k-mesh for the density of states): 13 s on 16 vCPUs (AMD EPYC).", "Together these used 42 vCPU-minutes."]}}